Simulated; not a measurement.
{"formula": "Ba3CeMnS6", "space_group": "R-3c", "property": "electric field gradients and quadrupole couplings", "method": {"name": "r²SCAN+rVV10", "program": "dft", "known_error": "In our tests on 74 crystals, none a known magnet or with a U, 83 quadrupole couplings lay typically 10% from the measured ones, but small ones can be far off, and in four salts with nearly degenerate d orbitals Fe's Mössbauer splittings were mostly 1.6 to 3 times too large."}, "notes": ["The gradients are for atoms at rest. Vzz is the tensor's principal value of largest size. A coupling is the size of eQVzz/h, for the isotope's tabulated quadrupole moment Q (Stone, IAEA, INDC(NDS)-0833, 2021).", "Spin–orbit coupling is left out, which can move the gradients at and beside Ce. In our tests it moved some heavy elements' by next to nothing, and Bi's in Bi₂Se₃ by over half.", "The gradients are those of the magnetic state, whose order, uneven filling of the orbitals or slight distortion can give a site a gradient or an asymmetry that the structure's symmetry forbids. Where it makes a site's atoms differ, the largest is given. An NQR line leaves out the hyperfine field of that order, which would split it.", "The remaining notes are on the crystal's structure and ground state.", "r²SCAN leaves the 4f electron of trivalent Ce at the Fermi level, which can make an insulator a metal. A partly filled 4f shell has several states in r²SCAN, and a calculation can end in one that is up to 0.1 eV per atom above the lowest.", "Beside the open 4f shell of trivalent Ce, Eu or Yb, the gap in r²SCAN+rVV10 usually opens at the 4f levels, and was 4 to 8 times too narrow in our tests on five oxides.", "r²SCAN+rVV10 can choose the wrong magnetic order, or give one to a crystal that really has none."], "caution": "The crystal's structure or ground state is in some doubt; see the notes after the results.", "structure": {"cell": {"a": 12.027, "c": 13.704}, "sites": [["Ba", "18e", 0.3792, 0, 0.25], ["Ce", "6a", 0, 0, 0.25], ["Mn", "6b", 0, 0, 0], ["S", "36f", 0.0257, 0.1806, 0.3847]], "relaxed_in": "r²SCAN+rVV10", "starting_structure": "a guess, made by putting other elements into another crystal's structure, and relaxing or resizing it with learned potentials"}, "values": {"sites": {"Ba": {"Vzz_1e21_V_per_m2": 5.29, "asymmetry": 0.15, "isotope": "137Ba", "quadrupole_coupling_size_MHz": 30.2, "highest_NQR_line_MHz": 15.2}, "Ce": {"Vzz_1e21_V_per_m2": null}, "Mn": {"Vzz_1e21_V_per_m2": -0.55, "asymmetry": 0.0, "Vzz_axis": "along c", "isotope": "55Mn", "quadrupole_coupling_size_MHz": 4.36, "highest_NQR_line_MHz": 1.31}, "S": {"Vzz_1e21_V_per_m2": 2.22, "asymmetry": 0.13, "isotope": "33S", "quadrupole_coupling_size_MHz": 3.73, "highest_NQR_line_MHz": 1.87}}}, "ground_state": {"method": "r²SCAN+rVV10", "program": "dft", "energy_above_hull_meV_per_atom": 0, "magnetic_order": "ferromagnetic", "kind_of_order_is_decided_in_this_method": false}, "notes_on_the_results": {"notes": ["In 10²¹ V/m², Vzz comes out as −22.8 (asymmetry 0.00) at Ce. That isn't given as a value, since the f shell may be partly filled, and this calculation can't be relied on for which of its orbitals are filled.", "By Löwdin's projections, Mn's d orbitals hold 5.33 electrons, and dxy + dx²−y² − (dxz + dyz)/2 − dz² is +0.01, with z along the axis of Vzz. These counts move charge from anions to cations, so they compare only between sites with like neighbours, and to about 0.03 electron. A positive imbalance makes Vzz more positive, but uneven p orbitals, which aren't counted, often outweigh it.", "The remaining notes are on the crystal's structure and ground state.", "The magnetic order is undecided, since the lowest states are too close to rank with confidence."]}, "run_times": {"this_property": ["r²SCAN+rVV10 single point with electric field gradients, 2 runs (22 atoms, spin-polarised): 56 s (160 k-points) and 1.9 min (500 k-points) on 16 vCPUs (AMD EPYC).", "r²SCAN+rVV10 single point (22 atoms, 160 k-points, spin-polarised): 92 s on 16 vCPUs (AMD EPYC).", "Together these used 69 vCPU-minutes."]}}